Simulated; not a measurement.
{"formula": "C18H8F16I2N4", "space_group": "P-1", "property": "orbital make-up of the electronic states", "method": {"name": "r²SCAN+rVV10, with Löwdin's projections of the states", "program": "our DFT code", "known_error": "In our tests on 61 crystals, our DFT code and VASP agreed within 0.05 eV on a centre and 1 point on a share nine times in ten, but another choice of orbitals often changes a share by 10 to 60% of itself, and typically moves a centre by 0.1 eV, or by 0.3 for an early metal's d and 0.7 for a metal's p."}, "notes": ["Our DFT code projects the states on free atoms' orbitals, made orthogonal by Löwdin's method, and our own script averages over energy, so counts and shares are approximate.", "A shell's centre is the mean energy of the middle 80% of its filled states, over all its element's atoms, and its marks are the means around their 10% and 90% points. Its count includes its share of the bonds, so a formally empty shell has one too.", "Energies are from the valence-band top, and states are counted down to −12 eV. A shell may have gaps between its marks, so its centre is a mean and needn't be a level. Weight in a distant band can pull a mark far out, and the centre too.", "The shares of the highest filled and the lowest empty state are means over any states that are degenerate with them. Those within 0.3 eV can differ, since a flatter band nearby can outweigh that state.", "The rest of the states lies in shells that aren't named, such as most elements' outer s, or in no orbital, as between the atoms.", "These states are calculated without spin–orbit coupling, which would split I 5p."], "caution": "Some of these results are doubtful; see the notes after them.", "structure": {"cell": {"a": 5.023, "b": 8.413, "c": 13.517, "alpha": 81.77, "beta": 86.5, "gamma": 87.98}, "sites": [["C", "2i", -0.003, 0.3625, 0.3266], ["C", "2i", 0.1056, 0.8051, 0.5273], ["C", "2i", 0.0942, 0.2565, 0.5213], ["C", "2i", 0.1984, 0.4335, 0.3688], ["C", "2i", 0.2479, 0.3786, 0.4686], ["C", "2i", 0.3409, 0.9124, 0.1885], ["C", "2i", 0.3878, 0.6852, 0.0741], ["C", "2i", 0.4278, 0.4471, 0.9672], ["C", "2i", 0.471, 0.2098, 0.8591], ["H", "2i", 0.0463, 0.6013, 0.7511], ["H", "2i", 0.1304, 0.2129, 0.5987], ["H", "2i", 0.2329, 0.8985, 0.4883], ["H", "2i", 0.3157, 0.5276, 0.3261], ["N", "2i", 0.1526, 0.7541, 0.6229], ["N", "2i", 0.4453, 0.4382, 0.5226], ["I", "2i", 0.4409, 0.9358, 0.7273], ["F", "2i", 0.1578, 0.8286, 0.2507], ["F", "2i", 0.1826, 0.6115, 0.1296], ["F", "2i", 0.2113, 1.0049, 0.1164], ["F", "2i", 0.2242, 0.3738, 0.023], ["F", "2i", 0.2768, 0.1295, 0.9157], ["F", "2i", 0.2918, 0.7829, 0.9963], ["F", "2i", 0.3612, 0.3081, 0.7834], ["F", "2i", 0.3314, 0.545, 0.8891]], "relaxed_in": "r²SCAN+rVV10", "starting_structure": "a measured one from the Crystallography Open Database"}, "values": {"filled_shells": {"C 2p": {"electrons_per_atom": 2.3, "centre_eV": -5.89, "lower_mark_eV": -10.2, "upper_mark_eV": -1.2}, "H 1s": {"electrons_per_atom": 0.7, "centre_eV": -5.81, "lower_mark_eV": -10.0, "upper_mark_eV": -3.0}, "N 2p": {"electrons_per_atom": 3.4, "centre_eV": -3.94, "lower_mark_eV": -9.1, "upper_mark_eV": -0.3}, "I 5p": {"electrons_per_atom": 4.9, "centre_eV": -1.02, "lower_mark_eV": -3.9, "upper_mark_eV": -0.5}, "F 2p": {"electrons_per_atom": 5.2, "centre_eV": -6.27, "lower_mark_eV": -9.8, "upper_mark_eV": -4.1}}, "shares_within_0.3_eV_of_the_valence_band_top_percent": {"N 2p": 68, "C 2p": 10, "I 5p": 2, "H 1s": 1, "the rest": 19}, "shares_within_0.3_eV_of_the_conduction_band_bottom_percent": {"N 2p": 61, "C 2p": 36, "the rest": 2}, "shares_of_the_highest_filled_state_percent": {"N 2p": 68, "C 2p": 10, "I 5p": 2, "H 1s": 1, "the rest": 20}, "shares_of_the_lowest_empty_state_percent": {"N 2p": 61, "C 2p": 36, "I 5p": 1, "the rest": 2}}, "ground_state": {"method": "r²SCAN+rVV10", "program": "our DFT code", "energy_above_hull_meV_per_atom": 315, "magnetic_order": "none"}, "notes_on_the_results": {"notes": ["What a shell has below the lowest energy that is counted, as in the 2s bands of N, O and F, is left out, so its count can be short. That limit may run through a band here, so the marks and centres of C 2p and H 1s may depend on it.", "The remaining notes are on the crystal's structure and ground state.", "Its volume ends 6% smaller than in the measured structure from which it began. The calculation leaves out thermal and zero-point expansion.", "In our tests on crystals of molecules, so narrow a gap in r²SCAN+rVV10 was typically 25 to 40% narrower than HSE06's, which may itself be too narrow."]}, "run_times": {"this_property": ["Our DFT code, r²SCAN+rVV10 single point with density of states (48 atoms, 45 k-points, 385-point k-mesh for the density of states): 2.2 min on 16 vCPUs (AMD EPYC)."]}}